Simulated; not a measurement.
{"formula": "TbO2", "space_group": "Fm-3m", "property": "magnetic order and moments", "units": {"net spin moment": "μB per formula unit", "spin moment of O": "μB"}, "notes": ["An atom's calculated moment is the spin within a sphere whose radius is about 0.4 of its shortest bond. That isn't what is measured: in an ionic crystal it leaves out part of the ion's spin, a tenth in one test. So no difference from a measured moment is worked out.", "A ground state's magnetic order is among collinear orders.", "A ground state's net spin moment is of the spins alone.", "A ground state's spin moment of O is of the spin within an atomic sphere.", "A hybrid's magnetic order is among a few collinear orders from r²SCAN's search.", "The starting structure is a calculated one from the Materials Project, with 3 atoms in the primitive cell.", "Our PAW files hold the 4f electrons of Tb in the core, as those of a trivalent ion, so its 4f moments and levels are left out unless a method treats that shell by name. The crystal may really hold Tb⁴⁺, and values for the trivalent ion would then be far off through no fault of the functionals.", "Each ground state has the lowest of a few collinear magnetic orders, which needn't be the real crystal's.", "A method without structure_from relaxed the crystal itself. Its time sums all of its runs on this crystal, with any search of magnetic orders. A method with structure_from starts from that ground state, whose runs its time leaves out, and so does one with relaxed_again_from, which then relaxes the crystal by its own method. Runs on elements and free atoms, which many crystals share, are mostly left out too. Machines differ, so like runs' times can differ severalfold. K-points are counted before symmetry."], "notes_on_several_methods": [{"methods": ["LDA", "AM05", "BLYP", "PBE", "PBEsol", "revPBE", "RPBE", "BEEF-vdW", "optB86b-vdW", "optB88-vdW", "PBE+D3", "rev-vdW-DF2", "revPBE+D3", "rVV10", "vdW-DF-cx", "vdW-DF2", "vdW-DF3-opt2", "LAK", "MS2", "revTPSS", "r²SCAN", "r²SCAN+D3", "r²SCAN+D4", "r²SCAN+rVV10", "SCAN"], "note": "The ground state's runs didn't search the filling of the open d or f shell, so a state of lower energy, perhaps with a gap, may have been missed."}], "calculated": {"the local density approximation": [], "GGAs": [], "GGAs with dispersion forces": [], "meta-GGAs": [], "hybrid functionals": []}, "without_a_value": [{"methods": ["HSE06 in VASP"], "why": "Our set-up doesn't run it."}, {"methods": ["r²SCAN in ABINIT"], "why": "Our set-up doesn't run it."}, {"methods": ["r²SCAN-L in VASP"], "why": "Our set-up doesn't run it."}, {"methods": ["OFR2 in VASP"], "why": "Our set-up doesn't run it."}], "notes_on_the_results": {"notes_on_several_methods": [{"methods": ["AM05", "BLYP", "PBE", "PBEsol", "revPBE", "RPBE", "BEEF-vdW", "optB86b-vdW", "optB88-vdW", "PBE+D3", "rev-vdW-DF2", "revPBE+D3", "rVV10", "vdW-DF-cx", "vdW-DF2", "vdW-DF3-opt2", "LAK", "MS2", "revTPSS", "r²SCAN", "r²SCAN+D3", "r²SCAN+D4", "r²SCAN+rVV10", "SCAN", "B3LYP", "HSE06", "HSE06+D3", "HSEsol", "PBE0", "r²SCAN0", "r²SCANh"], "note": "Its relaxed structure has space group I4/mmm."}]}}